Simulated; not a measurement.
{"step": "IrF6* + BH2* → IrF5* + BH2F*", "face": "Ir(211)", "about": "Part of a network of reactions for the thermal atomic layer deposition of Ir on itself. The slab was cut from the crystal at rev-vdW-DF2's lattice (a = 3.859 Å), and is 8.5 Å thick, with its lowest 50% of atoms held. It has (111) terraces three atoms wide, between (100) steps. In rev-vdW-DF2's tests of this slab with Cl, CO and an adatom, a finer k-mesh than the energies' moved an energy of adsorption by up to 0.008 eV (0.4%), a wider cell (where the site was the same) by 0.009 eV (0.5%), and more held layers by 0.02 eV (1.2%), where the percentages are of those energies' mean size.", "method": "Plane-wave PAW DFT in our DFT code. rev-vdW-DF2 made the structures and vibrations, from starts that learned potentials proposed, and r²SCAN+rVV10, optB88-vdW and RPBE are single points on those structures. optB88-vdW is close kin to rev-vdW-DF2, so their agreement shows little, and RPBE has no dispersion, so it binds large fragments too weakly. A star marks what is adsorbed. Each fragment is alone in its cell on a clean face, where a film that grows is crowded and rough. Energies are electronic, with no zero-point energy unless they say so. The slab is Ir72, with its lowest 36 atoms held, in a cell of 1.09 nm² by 25 Å, with a dipole correction. Its k-mesh is 2×2 shifted for structures and 3×3 shifted for energies, which are extrapolated from a Gaussian smearing of 0.2 eV. Each energy had a search for lower electronic states. rev-vdW-DF2's also tested for a magnet, and the other methods have spin only where it found one. Wavenumbers are with the slab held still, so by the reduced mass the stretch of a bond to one of its atoms is too low, by up to about half where that atom is much the lighter. Reactants and products are each at their lowest found, and apart, from runs that aren't among those timed here. For a metal complex that any cycle doses, a whole silane, H2, O2, O3 and N2O, that is only among the forms in which it lands from the gas. Atoms count as bonded within 1.22 times the sum of their covalent radii plus 0.1 Å, and hollows of different stacking aren't told apart.", "search": "The learned potential PET-MAD began 36 scans and 80 guesses with the bonds half made, and refined the lowest, which it also tried at 24 other places. Another learned potential climbed from 32 copies of the lowest tops. DFT tried 3 of the lowest paths, and a lower one may exist. Moves between sites and conformers are taken to be faster than the step. One calculator jumped between all these structures, which is the likely cause of any warning on its trajectory's energy.", "known_errors": ["Against 15 barriers of small molecules on Ru, Rh, Ir and NiAl, derived from measurements (three are those of functionals that match molecular beams, one of them RPBE), the mean absolute error was 0.41 eV (46% of the mean size) in rev-vdW-DF2, 0.50 (55%) in r²SCAN+rVV10, 0.35 (39%) in optB88-vdW and 0.16 (18%) in RPBE. On average rev-vdW-DF2 put the 7 from the gas 0.56 eV (77%) too low, the 5 splittings on the surface 0.29 eV (31%) too low and the 3 recombinations 0.28 eV (22%) too high. In rev-vdW-DF2, 29 differences between them of over 0.2 eV (0.87 on average) were 58% off, and 86% had the right sign. So rev-vdW-DF2 missed our pass mark (0.2 eV and 25%, with differences under 50% off and 85% right in sign). RPBE met it. Trends between faces are barely tested. No measured case had a halogen, a precursor or a large ligand, or was on Mo or a silicide.", "In all 26 whole reactions that were checked against tabulated enthalpies (of metal halides, carbonyls and RuO₄), all four methods put the way from the gaseous precursor to the film too far uphill, by a mean 1.6 to 1.9 eV a molecule (47% to 57% of the mean size). Their spread doesn't show this error, and how it's shared among the steps is unknown.", "A random 162 steps were searched again on PET-MAD alone, about three times as hard and from another seed. In rev-vdW-DF2 its top was over 0.1 eV lower (about 14% of a typical barrier) in 24, and that much higher in 11. Only 10 of the lower ones were converged saddles that lead to the products, and those were at most 0.5 eV lower.", "As a test of the program alone, VASP made r²SCAN+rVV10 single points on the same structures for 1099 steps of smaller fragments without spin. Its barriers differed from our DFT code's by a mean 0.004 eV (0.6% of their mean size), and by at most 0.03."], "outcome": "The top is a saddle that was converged on DFT's forces, with a negative curvature along its mode. DFT relaxations from its two sides gave the structures before and after it. Those could stop at 0.05 eV/Å, so either may be a shelf and no true minimum. It's the highest point of a path of several stages, not all of which DFT followed.", "top_above_the_reactants_eV": {"rev-vdW-DF2": 0.46, "r²SCAN+rVV10": 0.51, "optB88-vdW": 0.4, "RPBE": 0.51, "range": "0.11 eV, 23% of their mean size (0.11 eV without RPBE)"}, "reaction_energy_eV": {"rev-vdW-DF2": -1.5, "r²SCAN+rVV10": -1.62, "optB88-vdW": -1.54, "RPBE": -1.05, "range": "0.57 eV, 40% of their mean size (0.12 eV without RPBE)", "signs": "agree"}, "rates": {"about": "By transition-state theory, at kT/h over the highest in free energy of the top and the two sides, with no tunnelling, diffusion or count of equivalent paths. Where two fragments meet, a constant is per site, and is to be multiplied by both coverages. The adsorbate's atoms vibrate harmonically on a rigid slab, with imaginary modes and those under 50 cm⁻¹ raised to that, which understates the entropy of what is loosely bound.", "°C": [200, 300, 400], "forward": {"rev-vdW-DF2_zero_point_change_to_the_top_eV": -0.03, "rev-vdW-DF2_prefactor_over_the_top_at_300_°C_per_s": "6.7e+12", "log10_rate_constant_per_s": {"rev-vdW-DF2": [8.2, 9.0, 9.6], "r²SCAN+rVV10": [7.7, 8.6, 9.3], "optB88-vdW": [8.8, 9.6, 10.1], "RPBE": [7.6, 8.6, 9.2], "range": [1.2, 1.0, 0.9], "range_without_RPBE": [1.1, 1.0, 0.8]}}, "backward": {"rev-vdW-DF2_zero_point_change_to_the_top_eV": -0.06, "rev-vdW-DF2_prefactor_over_the_top_at_300_°C_per_s": "4.2e+12", "log10_rate_constant_per_s": {"rev-vdW-DF2": [-7.6, -4.1, -1.6], "r²SCAN+rVV10": [-9.4, -5.5, -2.8], "optB88-vdW": [-7.4, -3.9, -1.4], "RPBE": [-3.4, -0.6, 1.4], "range": [6.0, 4.9, 4.2], "range_without_RPBE": [2.0, 1.6, 1.4]}}}, "in_rev-vdW-DF2": {"apart": {"IrF6*": "Ir to 1 Ir; F to 1 Ir (×3)", "BH2*": "B to 3 Ir; H to 1 Ir (×2)", "IrF5*": "Ir to 2 Ir; F to 1 Ir (×3)", "BH2F*": "B to 2 Ir; H to 1 Ir"}, "along_the_path": {"before": {"eV_against_the_top_on_the_structures_mesh": -0.15, "parting_Ir1–F6_Å": 1.89, "forming_F6–B8_Å": 4.58, "bonded": "F to 1 Ir (×2); B to 3 Ir; H to 1 Ir (×2)"}, "top": {"eV_against_the_top_on_the_structures_mesh": 0.0, "parting_Ir1–F6_Å": 1.95, "forming_F6–B8_Å": 2.39, "bonded": "F to 1 Ir (×2); B to 3 Ir; H to 1 Ir (×2)"}, "after": {"eV_against_the_top_on_the_structures_mesh": -2.02, "parting_Ir1–F6_Å": 4.03, "forming_F6–B8_Å": 1.31, "bonded": "F to 1 Ir (×2); B to 3 Ir; H to 1 Ir (×2)"}}, "at_the_top": {"bonds_to_the_slab_Å": {"F4–Ir(s)": [2.16], "F5–Ir(s)": [2.12], "B8–Ir(s)": [2.07, 2.08, 2.12], "H9–Ir(s)": [1.79], "H10–Ir(s)": [1.78]}, "own_bonds_Å": {"Ir1–F2": 1.89, "Ir1–F3": 1.89, "Ir1–F4": 2.02, "Ir1–F5": 2.03, "Ir1–F6": 1.95, "Ir1–F7": 1.95, "B8–H9": 1.37, "B8–H10": 1.38}, "bader_charge_e": -0.98, "bader_charges_e": {"Ir1": 2.09, "F2": -0.51, "F3": -0.5, "F4": -0.57, "F5": -0.59, "F6": -0.56, "F7": -0.61, "B8": 0.78}, "work_function_eV": {"clean": 5.53, "with_it": 6.93}, "d_band_centre_of_the_bonded_atoms_when_clean_eV": -1.98, "moment_of_the_cell_μB": 1.08, "largest_move_of_a_slab_atom_Å": 0.13, "wavenumbers_cm-1": "44i 32 50 58 81 109 169 170 182 202 218 224 260 300 307 336 415 420 449 470 486 516 528 608 628 632 790 1061 1709 1722", "structure_Å": "Ir1 0.00 0.00 2.63; F2 -0.80 1.38 3.65; F3 0.35 -1.05 4.16; F4 -1.74 -0.92 2.19; F5 0.85 -1.54 1.62; F6 1.69 0.96 2.75; F7 -0.48 1.09 1.09; B8 2.59 2.45 1.10; H9 2.02 3.52 1.73; H10 3.79 2.15 1.73; Ir(s) -2.09 -1.06 0.07; Ir(s) 0.11 -2.75 0.04; Ir(s) 1.86 1.55 -0.67; Ir(s) 2.13 4.20 0.08; Ir(s) 4.39 2.38 0.08"}}, "notes": ["Past the top further bonds part, to give IrF5* + BF* + 2 H*, so the path doesn't end at the equation's products, and any backward rate follows only from detailed balance."], "run_times": ["a search for a fragment's poses with the learned potential PET-MAD (79 atoms): 738 s on 16 vCPUs (AMD EPYC).", "a search for a step's saddles with the learned potential PET-MAD (82 atoms): 3,237 s on 16 vCPUs (AMD EPYC).", "rev-vdW-DF2 search for a saddle and its ends in our DFT code, with the learned potential PET-MAD choosing the steps, 2 runs (82 atoms): 1,938 to 5,601 s each on 16 vCPUs (AMD EPYC, Intel Xeon).", "rev-vdW-DF2 relaxation of a slab in our DFT code (72 atoms): 37 s on 16 vCPUs (AMD EPYC).", "rev-vdW-DF2 single point on a slab in our DFT code, with a search for lower electronic states, 3 runs (72 to 82 atoms): 23 to 664 s each on 16 vCPUs (AMD EPYC, Intel Xeon).", "r²SCAN+rVV10 single point on a slab in our DFT code, with a search for lower electronic states, 2 runs (72 to 82 atoms): 120 to 1,394 s each on 16 vCPUs (AMD EPYC, Intel Xeon).", "optB88-vdW single point on a slab in our DFT code, with a search for lower electronic states, 2 runs (72 to 82 atoms): 48 to 596 s each on 16 vCPUs (AMD EPYC).", "RPBE single point on a slab in our DFT code, with a search for lower electronic states, 2 runs (72 to 82 atoms): 37 to 246 s each on 16 vCPUs (AMD EPYC).", "searches for saddles and their ends with a learned potential, and not DFT (82 atoms): 43 s on one shared H100.", "rev-vdW-DF2 force constants of an adsorbate by finite differences in our DFT code, 2 runs (82 atoms): 992 to 1,336 s each on 16 vCPUs (AMD EPYC)."]}